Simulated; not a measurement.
{"material": "amorphous SiO₂/largely crystalline HfO₂ with an oxide layer of 75% Ho and 25% U", "family": "dipole layers between amorphous silica and largely crystalline hafnia", "design": {"dopant": "U", "codopant": "Ho", "share": 75}, "added_cations_1e14_per_cm2": {"Ho": 5.44, "U": 1.81}, "method": "Learned potentials made this structure. NEP89 quenched the two films, and PET-MAD relaxed them, and then, with every mass set to 25 u, melted the middle of the stack at 5000 K, held it at 3200 K for 4.5 ps, cooled it to 1400 K in 9 ps and then to 100 K, and relaxed it. r²SCAN in our DFT code at 500 eV (PAW, Γ point, dipole correction) then relaxed it for up to 12 steps, towards 0.12 eV/Å. Atoms tagged 0 stayed where the potentials put them, and those tagged 2 moved as one body. The undoped stacks' and crystalline oxides' values were calculated beforehand in our DFT code, with the same PAW files. A threshold shift is the vacuum step of a blank, which is the same stack with a layer of HfO₂, less this stack's. The learned potential is poor for open 4f shells, so it melted Y in place of Ho, and only the DFT relaxation tells the two apart. There Ho is trivalent, with its 4f electrons held in the core, so their levels are left out of the gap.", "check_against_measurements": "This method missed its check: for six elements, differences between mean shifts were 0.32 V off, where 0.25 was allowed and predicting no change gives 0.44. That supports a large change's direction, and not its size. The other quantities are unchecked. No measured shift was compared for Ho. No measured shift was compared for U.", "limits": "There is no silicon channel, gate metal or fixed charge, and the layer was put at the interface by hand. The potentials have no explicit long-range electrostatics. PET-MAD's energies favour large dipoles more than r²SCAN's do, so it probably exaggerates differences between layers. The slab's free faces can set its gap. The melt's height is fixed by an assumed volume for each oxide, which the added thickness mostly repeats.", "note": "This is one small glass. Its step scatters from glass to glass by 0.6 to 1.2 V, depending on the layer, so only the mean of many is a prediction. A state's shares are as our DFT code divides it among the atoms, and another division would give other shares.", "caution": "Some of these results are doubtful; see the notes after them.", "zero_of_the_shifts": "The blank only adds HfO₂ to HfO₂, which should shift nothing, yet its vacuum step lies 0.26 ± 0.05 V from that of the stack with no layer, for an unknown cause. So the zero of these shifts is unsure by about that much, and those from the blank were mostly more negative than the measured ones. This layer's mean shift is negative from the blank and positive from the stack with no layer, so the calculation doesn't show which way it moves a threshold.", "threshold_shift_of_all_cells_V": {"mean": -0.225, "standard_error": 0.073, "cells": 126, "mean_from_the_stack_with_no_layer": 0.042}, "r2SCAN": {"vacuum_step_hafnia_less_silica_eV": -1.057, "slab_gap_eV": 0.699, "highest_filled_state_shares": {"O": 0.95, "Si": 0.0, "Hf": 0.02, "U": 0.0, "Ho": 0.02}, "lowest_empty_state_shares": {"O": 0.08, "Si": 0.0, "Hf": 0.0, "U": 0.92, "Ho": 0.0}, "threshold_shift_V": 0.29, "largest_force_left_eV_per_angstrom": 0.071, "dopants": {"Ho": {"effective_coordination_number": 5.9, "oxygen_bond_angstrom": 2.285, "share_of_its_oxygens_on_Si": 0.31, "share_of_its_oxygens_on_Hf": 0.66}, "U": {"effective_coordination_number": 4.83, "oxygen_bond_angstrom": 2.026, "share_of_its_oxygens_on_Si": 0.4, "share_of_its_oxygens_on_Hf": 0.4}}, "Si_O_Si_bridges": 43, "oxygens_on_one_Si": 10, "O_O_bonds": 0}, "structure_from_the_learned_potentials": {"cell_angstrom": [10.5, 10.5, 30.0], "elements": "O Si Si O O Si Si O O Si O O O O O O Si Si O O O O O Si O O O O O Si O O Si Si Si O O O O O Si O Si O O Si O Si O O O O O O Si Si Si O Si O Si O O O O O Si Si Si O O O O O Hf O O O O O Hf O Hf O Hf O O O O Hf O O O O O Hf O Hf Hf O Hf O O Hf Hf O O O O Hf O O Hf O O Hf Hf O Hf Hf O Hf Hf O O O Hf O O O O Hf O Hf O O Hf Hf O O O O O O U O O O O Ho O O O U Ho O O Ho O O Ho O O Ho O O Ho", "tags": "10001001011011011111001100001111101001110010110010011001110010110010011122221221212122121122222112222121121211221221121211111121211221122211111111111111111111111111111", "positions_angstrom": [[1.296, 2.85, 11.096], [0.858, 0.258, 6.789], [0.683, 7.931, 6.441], [0.767, 7.976, 8.071], [5.55, 8.722, 16.61], [5.648, 7.048, 6.696], [1.409, 3.101, 6.854], [4.367, 2.939, 15.12], [6.904, 7.275, 5.643], [2.85, 2.784, 11.676], [0.823, 0.926, 14.353], [8.52, 2.298, 8.316], [3.365, 1.296, 11.915], [5.622, 0.002, 12.099], [2.857, 6.079, 8.161], [9.65, 2.621, 15.789], [3.13, 3.761, 14.592], [4.041, 10.411, 12.414], [4.733, 7.299, 12.97], [1.864, 8.11, 9.995], [10.346, 3.455, 6.596], [1.143, 9.414, 5.907], [7.695, 3.291, 13.239], [9.477, 9.224, 11.544], [4.306, 6.373, 6.04], [8.108, 4.556, 7.095], [7.948, 8.412, 7.728], [8.141, 2.042, 5.843], [8.125, 10.121, 11.571], [7.754, 2.657, 9.724], [1.669, 3.192, 15.098], [2.993, 3.762, 12.958], [6.152, 6.634, 13.34], [8.178, 8.204, 6.107], [6.717, 0.027, 10.916], [1.36, 10.481, 8.312], [1.685, 6.778, 5.913], [3.418, 3.55, 10.331], [6.36, 9.452, 9.731], [5.937, 5.476, 14.421], [8.206, 0.493, 6.397], [6.148, 6.028, 7.844], [8.974, 3.597, 12.375], [6.993, 0.261, 7.492], [2.966, 5.316, 15.044], [3.364, 7.526, 12.146], [1.627, 2.932, 8.441], [8.802, 3.104, 6.92], [10.316, 9.699, 10.227], [5.395, 8.51, 7.425], [6.852, 3.969, 9.346], [8.861, 2.907, 10.888], [3.479, 6.53, 10.836], [9.749, 0.4, 6.911], [2.838, 5.842, 6.567], [1.843, 3.736, 9.821], [8.359, 6.265, 11.154], [6.933, 6.297, 11.931], [6.639, 9.308, 8.16], [1.596, 1.596, 6.221], [0.27, 2.43, 14.688], [2.412, 4.269, 6.281], [3.426, 9.115, 11.701], [6.775, 1.479, 10.218], [9.667, 7.594, 5.918], [8.064, 9.692, 5.402], [2.359, 6.565, 9.66], [0.899, 9.18, 9.162], [7.376, 5.182, 8.412], [8.258, 6.001, 9.533], [9.295, 5.186, 11.98], [1.332, 5.287, 9.924], [4.607, 6.608, 22.787], [4.277, 8.357, 24.598], [3.128, 10.108, 24.172], [7.086, 4.858, 24.551], [0.529, 5.553, 16.147], [9.53, 8.361, 24.595], [7.128, 10.111, 22.592], [0.216, 9.169, 15.842], [0.464, 1.358, 23.065], [1.169, 6.938, 18.489], [5.721, 4.857, 23.073], [2.922, 4.235, 17.94], [3.131, 3.108, 24.169], [1.833, 4.863, 24.548], [2.778, 10.479, 16.605], [7.134, 6.602, 22.59], [3.082, 9.042, 19.52], [7.745, 10.047, 20.588], [4.604, 3.108, 22.778], [4.603, 10.111, 22.787], [9.856, 6.612, 22.782], [1.832, 1.358, 24.538], [9.529, 4.863, 24.598], [1.388, 10.16, 20.276], [6.47, 6.438, 18.855], [8.384, 6.608, 24.175], [5.719, 1.36, 23.076], [9.527, 1.354, 24.593], [8.383, 3.109, 24.18], [7.973, 5.006, 16.199], [1.879, 3.112, 22.585], [4.84, 5.196, 18.972], [9.702, 2.994, 20.372], [7.134, 3.109, 22.593], [0.486, 3.181, 18.898], [9.855, 3.112, 22.789], [0.542, 1.431, 20.982], [9.741, 7.979, 18.442], [9.849, 10.108, 22.777], [7.088, 8.358, 24.543], [2.325, 5.886, 16.943], [1.879, 10.105, 22.584], [1.883, 6.608, 22.585], [6.722, 10.334, 16.971], [7.746, 6.256, 20.38], [4.273, 1.363, 24.597], [4.572, 10.342, 20.18], [3.131, 6.607, 24.173], [3.988, 6.814, 17.859], [6.804, 3.022, 20.394], [1.61, 6.475, 20.432], [10.11, 9.376, 13.013], [0.67, 4.796, 20.955], [8.468, 4.5, 21.001], [0.47, 4.862, 23.07], [5.98, 4.92, 20.866], [1.836, 8.36, 24.542], [7.995, 10.231, 15.299], [5.483, 4.498, 17.16], [8.382, 10.107, 24.174], [7.085, 1.362, 24.552], [3.754, 8.844, 17.499], [5.909, 8.898, 20.825], [4.276, 4.854, 24.592], [0.468, 8.362, 23.067], [5.717, 8.359, 23.073], [8.621, 8.234, 20.24], [8.4, 1.471, 20.829], [0.161, 9.749, 18.836], [3.24, 5.408, 20.3], [8.428, 8.036, 16.887], [8.156, 3.167, 18.921], [8.871, 8.62, 14.76], [5.881, 1.199, 20.959], [2.972, 1.073, 20.185], [9.198, 6.093, 18.951], [10.335, 3.32, 13.321], [6.493, 6.497, 16.543], [7.616, 10.292, 18.668], [4.952, 3.119, 19.381], [2.042, 7.264, 13.05], [1.868, 9.7, 14.947], [4.434, 2.437, 17.299], [4.918, 0.101, 18.253], [2.606, 7.993, 15.996], [0.863, 5.627, 13.938], [9.686, 7.012, 14.272], [6.305, 1.682, 16.501], [9.582, 4.234, 17.342], [3.63, 10.241, 13.989], [0.817, 8.307, 20.999], [2.357, 3.233, 20.141], [9.109, 7.675, 11.294], [7.014, 7.754, 14.196], [6.776, 3.527, 15.182]]}, "structure_after_r2SCAN": {"cell_angstrom": [10.5, 10.5, 30.0], "elements": "O Si Si O O Si Si O O Si O O O O O O Si Si O O O O O Si O O O O O Si O O Si Si Si O O O O O Si O Si O O Si O Si O O O O O O Si Si Si O Si O Si O O O O O Si Si Si O O O O O Hf O O O O O Hf O Hf O Hf O O O O Hf O O O O O Hf O Hf Hf O Hf O O Hf Hf O O O O Hf O O Hf O O Hf Hf O Hf Hf O Hf Hf O O O Hf O O O O Hf O Hf O O Hf Hf O O O O O O U O O O O Ho O O O U Ho O O Ho O O Ho O O Ho O O Ho", "tags": "10001001011011011111001100001111101001110010110010011001110010110010011122221221212122121122222112222121121211221221121211111121211221122211111111111111111111111111111", "positions_angstrom": [[1.595, 2.898, 11.131], [0.858, 0.258, 6.789], [0.683, 7.931, 6.441], [0.767, 7.976, 8.071], [5.753, 8.862, 16.338], [5.648, 7.048, 6.696], [1.409, 3.101, 6.854], [4.52, 3.017, 15.031], [6.904, 7.275, 5.643], [3.216, 2.874, 11.494], [0.973, 0.957, 14.286], [8.52, 2.298, 8.316], [3.708, 1.372, 11.683], [5.762, -0.091, 12.134], [2.857, 6.079, 8.161], [9.959, 2.746, 15.681], [3.401, 3.884, 14.338], [4.169, 10.469, 12.326], [4.816, 7.45, 12.874], [1.837, 8.11, 10.015], [10.346, 3.455, 6.596], [1.143, 9.414, 5.907], [7.722, 3.31, 13.097], [9.561, 9.245, 11.504], [4.306, 6.373, 6.04], [8.108, 4.556, 7.095], [7.948, 8.412, 7.728], [8.141, 2.042, 5.843], [8.22, 10.137, 11.615], [7.773, 2.667, 9.714], [1.859, 3.354, 14.603], [3.556, 3.862, 12.717], [6.202, 6.704, 13.196], [8.178, 8.204, 6.107], [6.818, 0.014, 10.93], [1.36, 10.481, 8.312], [1.685, 6.778, 5.913], [3.585, 3.629, 10.08], [6.443, 9.446, 9.746], [5.961, 5.534, 14.254], [8.206, 0.493, 6.397], [6.148, 6.028, 7.844], [9.016, 3.625, 12.269], [6.993, 0.261, 7.492], [3.152, 5.419, 14.808], [3.431, 7.618, 12.065], [1.627, 2.932, 8.441], [8.802, 3.104, 6.92], [10.311, 9.754, 10.171], [5.395, 8.51, 7.425], [6.852, 3.969, 9.346], [8.952, 2.929, 10.793], [3.557, 6.601, 10.776], [9.749, 0.4, 6.911], [2.838, 5.842, 6.567], [1.954, 3.76, 9.782], [8.402, 6.303, 11.079], [6.944, 6.353, 11.78], [6.639, 9.308, 8.16], [1.596, 1.596, 6.221], [0.456, 2.501, 14.488], [2.412, 4.269, 6.281], [3.455, 9.213, 11.628], [6.832, 1.476, 10.254], [9.667, 7.594, 5.918], [8.064, 9.692, 5.402], [2.383, 6.583, 9.655], [0.899, 9.18, 9.162], [7.376, 5.182, 8.412], [8.308, 6.017, 9.471], [9.316, 5.218, 11.902], [1.39, 5.291, 9.962], [4.953, 6.824, 22.47], [4.623, 8.574, 24.281], [3.474, 10.324, 23.855], [7.432, 5.074, 24.234], [0.768, 5.65, 15.947], [9.876, 8.577, 24.278], [7.474, 10.328, 22.275], [0.374, 9.084, 15.813], [0.811, 1.574, 22.748], [1.519, 7.168, 18.172], [6.067, 5.074, 22.756], [3.185, 4.321, 17.7], [3.477, 3.324, 23.852], [2.18, 5.08, 24.231], [2.858, 10.494, 16.431], [7.48, 6.818, 22.273], [3.398, 9.169, 19.297], [8.072, 10.262, 20.265], [4.95, 3.324, 22.462], [4.949, 10.327, 22.47], [10.202, 6.828, 22.465], [2.178, 1.574, 24.221], [9.875, 5.08, 24.281], [1.697, 10.374, 19.963], [6.775, 6.6, 18.555], [8.73, 6.825, 23.858], [6.066, 1.576, 22.76], [9.873, 1.57, 24.276], [8.729, 3.325, 23.863], [8.168, 5.152, 15.897], [2.225, 3.328, 22.268], [5.15, 5.358, 18.748], [10.013, 3.218, 20.077], [7.481, 3.325, 22.277], [0.756, 3.428, 18.593], [10.201, 3.328, 22.473], [0.906, 1.678, 20.659], [10.071, 8.192, 18.084], [10.195, 10.324, 22.46], [7.434, 8.574, 24.227], [2.587, 5.958, 16.723], [2.225, 10.322, 22.268], [2.23, 6.824, 22.268], [6.932, 10.481, 16.699], [8.073, 6.486, 20.064], [4.62, 1.579, 24.28], [4.877, 10.507, 19.914], [3.477, 6.823, 23.856], [4.296, 6.909, 17.523], [7.118, 3.222, 20.119], [1.907, 6.697, 20.137], [10.308, 9.394, 12.923], [0.991, 5.001, 20.645], [8.789, 4.73, 20.688], [0.816, 5.078, 22.754], [6.306, 5.132, 20.579], [2.182, 8.576, 24.225], [8.185, 10.299, 15.015], [5.74, 4.599, 16.944], [8.729, 10.324, 23.857], [7.431, 1.579, 24.236], [4.005, 8.94, 17.272], [6.241, 9.081, 20.517], [4.622, 5.07, 24.275], [0.815, 8.578, 22.75], [6.063, 8.576, 22.756], [8.936, 8.448, 19.882], [8.734, 1.676, 20.519], [0.43, 9.975, 18.57], [3.524, 5.621, 19.985], [8.56, 8.151, 16.651], [8.424, 3.387, 18.632], [9.016, 8.634, 14.595], [6.216, 1.368, 20.632], [3.287, 1.272, 19.772], [9.548, 6.318, 18.636], [10.379, 3.314, 13.147], [6.661, 6.62, 16.292], [7.887, 10.511, 18.354], [5.235, 3.309, 19.18], [2.12, 7.341, 12.977], [1.981, 9.703, 14.802], [4.681, 2.563, 17.171], [5.158, 0.231, 17.966], [2.845, 8.081, 15.728], [0.994, 5.634, 13.806], [9.818, 7.024, 14.13], [6.524, 1.828, 16.28], [9.76, 4.418, 17.091], [3.708, 10.408, 13.889], [1.115, 8.522, 20.688], [2.618, 3.425, 19.848], [9.164, 7.704, 11.269], [7.145, 7.746, 14.063], [6.874, 3.666, 15.026]]}, "notes_on_the_results": {"known_limit": "Where our DFT code holds a lanthanide's 4f shell in the core, it uses pslibrary's PAW files with an added f projector. That projector was set by agreement with VASP, so a repeat in VASP isn't wholly independent. "}, "run_times": ["melt and quench of 2 cells with the learned potential PET-MAD, 64 runs (167 atoms): 2,405 to 5,706 s each on 4 vCPUs (AMD EPYC, Intel Xeon).", "r²SCAN relaxation in our DFT code, 128 runs (167 atoms): 357 to 2,439 s each on 16 vCPUs (AMD EPYC, Intel Xeon).", "HSE06 single point in our DFT code, 4 runs (167 atoms): 671 to 1,507 s each on 16 vCPUs (AMD EPYC, Intel Xeon)."]}